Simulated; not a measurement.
{"formula": "MgZnSe2", "space_group": "P-4m2", "property": "point defect", "of": {"defect": "Zn on Se's site"}, "method": {"name": "r²SCAN+rVV10 supercell at one k-point, searched from several starting structures in PBEsol, corrected for its size, and set against HSE06's band edges, with the energies of the states that are stable or nearly so from a larger supercell of 96 atoms", "program": "VASP 6.6.1, with our DFT code for the band edges and the permittivity, and pydefect 0.10.1 for the correction", "known_error": "This sort of defect wasn't checked systematically, but donors' levels deeper than 0.1 eV were 0.4 eV from measured ones on average, and anion vacancies' 0.6 eV; formation energies were 0.5 eV off for Schottky and Frenkel pairs, nearly all in halides, and a like calculation of neutral oxygen vacancies was 0.8 eV off; those tests had no larger supercell."}, "notes": ["Charges from +4 to −4 were calculated, in a supercell of 48 atoms whose images lie 10.8 Å apart. There, at one mean-value k-point, away from Γ, VASP relaxed 52 defect structures with PBEsol, and then, with r²SCAN+rVV10, the best at each charge that the defect held. A relaxation stops, often at its first step in the second functional, once it is predicted to gain under 4 meV more in the first or 8 meV in the second, and that gain is counted. One that runs out of steps may have up to 50 meV left. The size correction (after Kumagai and Oba) uses a static permittivity of 7.8 to 8.1 by axis.", "The remaining notes are on the crystal's structure and ground state.", "The gap in r²SCAN+rVV10 is typically 20 to 30% too narrow, by our tests."], "caution": "Some of these results are doubtful; see the notes after them.", "values": {"host_band_gap_eV": 2.94, "stable_charges": [4, 2, 1, 0, -1], "further_charges_may_be_stable": true, "transition_levels": [{"charges": "+4/+2", "above_valence_band_eV": 0.17, "below_conduction_band_eV": 2.77}, {"charges": "+2/+1", "above_valence_band_eV": 1.43, "below_conduction_band_eV": 1.51}, {"charges": "+1/0", "above_valence_band_eV": 1.77, "below_conduction_band_eV": 1.17}, {"charges": "0/-1", "above_valence_band_eV": 2.75, "below_conduction_band_eV": 0.19}], "formation_energy_with_fermi_level_at_valence_band_top_eV": {"+4": -0.37, "+3": -0.13, "+2": -0.03, "+1": 1.4, "0": 3.17, "-1": 5.92, "-2": 9.35}, "formation_energy_with_fermi_level_in_mid_gap_eV": 2.87, "growth_for_these_energies": {"favours_the_defect": "most", "chemical_potentials_from_elements_at_0_K_eV": {"Zn": 0.0, "Se": -1.66}, "in_equilibrium_with": ["the phases into which the crystal would decompose, in its place", "elemental Zn", "solid MgSe from the Materials Project"]}, "opposite_growth": {"chemical_potentials_from_elements_at_0_K_eV": {"Zn": -1.59, "Se": -0.07}, "in_equilibrium_with": ["the phases into which the crystal would decompose, in its place", "solid ZnSe from the Materials Project", "solid MgSe₂ from the Materials Project"], "adds_to_formation_energy_eV": 3.18}, "unpaired_electrons": {"+4": 0, "+2": 0, "+1": 1, "0": 0, "-1": 1}, "capture_of_a_carrier": {"charge_before": 2, "captures": "electron", "zero_phonon_line_eV": 1.51, "relaxation_energy_eV": 1.1, "mean_phonon_energy_meV": null, "huang_rhys_factor": null, "classical_barrier_to_nonradiative_capture_eV": null, "emission_peak_if_radiative_eV": null, "emission_width_at_300_K_eV": null}}, "structure": {"cell": {"a": 4.08, "c": 5.817}, "sites": [["Mg", "1a", 0, 0, 0], ["Zn", "1c", 0.5, 0.5, 0.5], ["Se", "2g", 0, 0.5, 0.2629]], "relaxed_in": "r²SCAN+rVV10", "starting_structure": "an ordered model of a disordered alloy, made by putting other elements into a structure from the Materials Project or the Crystallography Open Database and relaxing it with the learned potential PET-OMat"}, "ground_state": {"method": "r²SCAN+rVV10", "program": "our DFT code", "energy_above_hull_meV_per_atom": 30, "magnetic_order": "none"}, "notes_on_the_results": {"notes": ["Aligned by the mean electrostatic potential, HSE06's valence-band top lies 0.34 eV below r²SCAN+rVV10's, and its conduction-band bottom 0.18 eV above r²SCAN+rVV10's, whose gap is 2.42 eV with the supercell's settings. Unless it is said below, a deep level stays put while those edges move, so its depth changes by that edge's shift.", "With r²SCAN+rVV10, VASP also relaxed the states that are stable or nearly so in a larger supercell, of 96 atoms whose images lie 14.2 Å apart, and corrected them likewise. That changed their energies by +0.17 eV at +4, +0.12 eV at +3, +0.07 eV at +2, +0.01 eV at +1, −0.11 eV at 0, +0.07 eV at −1 and +0.19 eV at −2. The results include those changes, while the structures, the relaxation that follows a capture and any other state's energy are the first cell's. Counting from the valence-band top, the first cell alone gave (+4/+2) at 0.22 eV; (+2/+1) at 1.49 eV; (+1/0) at 1.88 eV; (0/−1) at 2.58 eV. A still larger cell might move (+1/0) and (0/−1) by up to as much again, either way.", "The level (+4/+2) takes more than one electron at once, but there the charge +3 lies 0.07 eV higher, so near that a negative U isn't shown.", "At a charge of −1, with one unpaired electron and 40% of the atoms' spin on two Zn, it has 2 Zn at 2.32 to 2.36 Å and 2 Mg at 2.68 Å, where Se had 2 Zn at 2.46 Å and 2 Mg at 2.55 Å, and lies 0.5 Å off the site. At a charge of 0, it has 2 Zn at 2.33 to 2.38 Å and 2 Mg at 2.80 to 2.91 Å, where Se had 2 Zn at 2.46 Å and 2 Mg at 2.55 Å, and lies 0.6 Å off the site, and one Zn atom has moved 0.7 Å off its site. At a charge of +1, with one unpaired electron and 61% of the atoms' spin on three Zn, it has 2 Zn at 2.46 to 2.51 Å and 2 Mg at 3.01 Å, where Se had 2 Zn at 2.46 Å and 2 Mg at 2.55 Å, and lies 0.5 Å off the site. At a charge of +2, it has 3 Se at 2.71 to 2.94 Å, 1 Zn at 2.72 Å and 2 Mg at 2.76 Å, where Se had 2 Zn at 2.46 Å and 2 Mg at 2.55 Å, and lies 1.9 Å off the site. At a charge of +4, it has 3 Se at 2.37 to 2.40 Å, where Se had 2 Zn at 2.46 Å and 2 Mg at 2.55 Å, and lies 3.0 Å off the site.", "These energies put the crystal 30 meV per atom above its competing phases of other formulas, which is within the functional's error, so it is taken as level with them, which narrows the chemical potentials' range or fixes them.", "At a charge of +2 the defect can capture an electron from the conduction-band bottom, which frees 1.51 eV. The atoms then rearrange, by 18.2 amu^½ Å in mass-weighted distance, and give 1.10 eV to phonons, so the emission peaks at 0.41 eV. Of that relaxation, 0.07 eV is the correction for the cell's size, mostly for the ions' polarisation beyond it. The motion and its forces are only those within the cell. An atom moves by 1.5 Å or more, so that distance is too long if a like site lies nearer. By the forces that set off that motion, the phonons' mean energy is 12 meV, and so the Huang–Rhys factor is 90. That makes the band 0.27 eV wide at half its height in the cold, and 0.57 eV at 300 K. The two states' parabolas cross 0.04 eV up, which is the classical barrier to capture without light. Any error in HSE06's gap passes into these energies. One pair of parabolas doesn't describe so long a move, so the phonons' energy, the Huang–Rhys factor and the barrier can't be trusted. By these energies so much of what the capture frees goes to phonons that it would hardly give light, so its peak and width are only for information. In our tests in GaN, this method's emission peaks were 0.15 to 0.9 eV too low.", "That near the valence-band top, and at so high a charge, (+4/+2) may not lie in the gap at all, given the error of the correction for the cell's size.", "These numbers aren't settled, and are only for information. With the Fermi level at the valence-band top, the formation energy came out at 18.23 eV at a charge of −4.", "With the Fermi level at the valence-band top, the formation energy is 13.66 eV at a charge of −3. By these runs that charge is never stable, and in a larger cell the defect may not keep it.", "With the Fermi level less than 0.09 eV above the valence-band top its energy is below zero, so it would form until it had pushed the Fermi level back.", "The size correction reaches 2.5 eV in the first supercell, so the energy at a charge of +4 is less sure. The level (+4/+2) lies inside r²SCAN's own valence band, and would leave the gap if it moved with that edge to HSE06's. At a charge of +4 it has moved so far that it is really an interstitial beside a vacancy. Only the nearest neighbours are listed, so longer bonds may be left out. HSE06 often makes so wide a gap too narrow, by a few tenths of an eV or, in the widest, by over 2 eV, so levels may lie further from one edge or both than is given, and one just inside the true gap may be missed. The edges' error also passes into the formation energies of charged states, and of those with a shallow or localised carrier.", "The remaining notes are on the crystal's structure and ground state.", "Another structure of this formula, one from Alexandria in space group Pna2_1, lies 6 meV per atom below the crystal."]}, "run_times": {"this_property": ["Our DFT code, r²SCAN single point, 2 runs (4 atoms): 5 s (96 k-points) and 6 s (392 k-points) on 4 vCPUs (AMD EPYC).", "Our DFT code, r²SCAN single point with band energies, 3 runs (4 atoms): from 4 s (96 k-points, bands at 3 k-points) to 8 s (96 k-points, bands at 78 k-points) on 4 vCPUs (AMD EPYC), summing to 17 s.", "Our DFT code, HSE06 single point with band energies (4 atoms, 108 k-points, bands at 1 k-point): 15 s on 16 vCPUs (AMD EPYC).", "Our DFT code, r²SCAN DFPT Γ-point phonons, permittivity and Born charges with their ground state (4 atoms, 150 k-points, further k-points of its own for the field's response): 31 s on 4 vCPUs (AMD EPYC).", "pydefect, finite-size charge corrections, 60 runs: 2 to 4 s each on 4 vCPUs, summing to 2.3 min.", "Its runs, timed or not, include those on the perfect crystal, and any on an element, but not those behind its hull of competing phases."]}}